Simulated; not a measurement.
{"formula": "TiZnSn", "space_group": "Cmmm", "property": "Mössbauer parameters", "of": {"nucleus": "119Sn"}, "method": {"name": "r²SCAN", "program": "dft", "known_error": "In our tests its isomer shifts missed 27 measured ones by 0.12 mm/s on average, and its splittings were typically a quarter off, and too large for tin(II)."}, "notes": ["The parameters are for atoms at rest. Velocities are for the γ ray of 23.87 keV. The splitting has the sign of eQVzz, for the excited level's tabulated quadrupole moment Q of −132 mb (Stone, IAEA, INDC(NDS)-0833, 2021).", "The isomer shift is against CaSnO₃ or SnO₂, from the density at the nucleus by a straight line that is fitted to the measured shifts of 27 sites. How well it ranks similar crystals hasn't been tested.", "Spin–orbit coupling is left out, which can move the gradients at and beside Sn. In our tests it moved some heavy elements' by next to nothing, and Bi's in Bi₂Se₃ by over half."], "values": {"sites": {"Sn": {"isomer_shift_mm_per_s": 1.81, "quadrupole_splitting_mm_per_s": -1.57, "Vzz_1e21_V_per_m2": 18.4, "asymmetry": 0.42, "Vzz_axis": "along b"}}}, "structure": {"cell": {"a": 4.023, "b": 12.971, "c": 4.043}, "sites": [["Ti", "4i", 0, 0.3488, 0], ["Zn", "2a", 0, 0, 0], ["Zn", "2c", 0.5, 0, 0.5], ["Sn", "4j", 0, 0.1633, 0.5]], "relaxed_in": "r²SCAN", "starting_structure": "a calculated one from the Alexandria database"}, "ground_state": {"method": "r²SCAN", "program": "dft", "energy_above_hull_meV_per_atom": 62, "magnetic_order": "none"}, "notes_on_the_results": {"notes": ["By Löwdin's projections, Sn's valence shell holds 1.47 s and 3.26 p electrons, of which the p orbital along the axis of Vzz holds 0.98 electrons, and the two across it 1.14 each on average. These counts move charge from anions to cations, so they compare only between sites with like neighbours, and to about 0.03 electron. In our tests an imbalance of under 0.2 electron followed the gradient poorly. In a few test crystals an s electron was worth about +3.6 mm/s of shift, and a p electron −0.4."]}, "run_times": {"this_property": ["r²SCAN single point with electric field gradients (6 atoms, 3,900 k-points): 17 s on 16 vCPUs (AMD EPYC).", "r²SCAN single point with electric field gradients (6 atoms, 1,728 k-points): 31 s on 4 vCPUs (AMD EPYC).", "r²SCAN single point (6 atoms, 864 k-points): 21 s on 4 vCPUs (AMD EPYC).", "Together these used 8.0 vCPU-minutes."]}}